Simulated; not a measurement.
{"formula": "Na4Br3Cl", "space_group": "Pm-3m", "property": "electric field gradients and quadrupole couplings", "method": {"name": "r²SCAN+rVV10", "program": "dft", "known_error": "In our tests on 74 crystals, 83 quadrupole couplings of various elements lay typically 10% from the measured ones, and within 25% four times in five, though small ones can be far off."}, "notes": ["The gradients are for atoms at rest. Vzz is the tensor's principal value of largest size. A coupling is the size of eQVzz/h, for the isotope's tabulated quadrupole moment Q (Stone, IAEA, INDC(NDS)-0833, 2021). A site's number counts its element's sites in the structure's order.", "The remaining notes are on the crystal's structure and ground state.", "The gap of a halide in r²SCAN+rVV10 is typically 25 to 35% too narrow, by our tests."], "values": {"sites": {"Na1": {"Vzz_1e21_V_per_m2": 0.0}, "Na2": {"Vzz_1e21_V_per_m2": 0.166, "asymmetry": 0.0, "isotope": "23Na", "quadrupole_coupling_size_MHz": 0.417, "highest_NQR_line_MHz": 0.208}, "Br": {"Vzz_1e21_V_per_m2": -0.26, "asymmetry": 0.0, "Vzz_axis": "along ⟨100⟩ (towards a neighbouring Na)", "isotope": "79Br", "quadrupole_coupling_size_MHz": 1.91, "highest_NQR_line_MHz": 0.953}, "Cl": {"Vzz_1e21_V_per_m2": 0.0}}}, "structure": {"cell": {"a": 5.823}, "sites": [["Na", "1a", 0, 0, 0], ["Na", "3c", 0, 0.5, 0.5], ["Br", "3d", 0.5, 0, 0], ["Cl", "1b", 0.5, 0.5, 0.5]], "relaxed_in": "r²SCAN+rVV10", "starting_structure": "a calculated one from the Alexandria database"}, "ground_state": {"method": "r²SCAN+rVV10", "program": "dft", "energy_above_hull_meV_per_atom": 9, "magnetic_order": "none"}, "notes_on_the_results": {"notes": ["Among the atoms of Br, Vzz lies along 3 different directions.", "By Löwdin's projections, Br's p orbital along the axis of Vzz holds 1.92 electrons, and the two across it 1.92 each on average. These counts move charge from anions to cations, so they compare only between sites with like neighbours, and to about 0.03 electron. In our tests an imbalance of under 0.2 electron followed the gradient poorly."]}, "run_times": {"this_property": ["r²SCAN+rVV10 single point with electric field gradients (8 atoms, 256 k-points): 13 s on 4 vCPUs (Intel Xeon).", "r²SCAN+rVV10 single point (8 atoms, 256 k-points): 16 s on 4 vCPUs (Intel Xeon).", "Together these used 1.9 vCPU-minutes."]}}